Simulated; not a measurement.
{"formula": "NiMnAsO6", "space_group": "P-31c", "property": "Bader charges", "method": {"name": "r²SCAN+U (U = 2.4 eV on Ni and 1.7 eV on Mn), with Bader's analysis of the density", "program": "our DFT code", "known_error": "In our tests on over 100 crystals, our DFT code's and VASP's mean charges of an element differed by 0.01 e in the median, and by about 0.3 e at most, in perchlorates, where our DFT code's match a calculation with all the electrons."}, "notes": ["A Bader charge is not an oxidation state: in a salt it's usually smaller, and in an alloy it also counts how the atoms share the space.", "Our own script averages the atoms' charges, and gives any maximum of the density on a bond between two like atoms of a non-metal or metalloid to those atoms.", "Electrons between the atoms, as in an electride, count as an atom's unless the density has a maximum there.", "The remaining notes are on the crystal's structure and ground state.", "r²SCAN+U can choose the wrong magnetic order, or give one to a crystal that really has none."], "caution": "The crystal's structure or ground state is in some doubt; see the notes after the results.", "structure": {"cell": {"a": 4.833, "c": 8.554}, "sites": [["Ni", "2b", 0, 0, 0], ["Mn", "2c", "1/3", "2/3", 0.25], ["As", "2d", "2/3", "1/3", 0.25], ["O", "12i", 0.0089, 0.3595, 0.6334]], "relaxed_in": "r²SCAN+U (U = 2.4 eV on Ni and 1.7 eV on Mn)", "starting_structure": "a calculated one from the Alexandria database"}, "values": {"mean_charges_e": {"Ni": 1.48, "Mn": 2.03, "As": 2.9, "O": -1.07}, "mean_basin_volumes_Å3": {"Ni": 8.7, "Mn": 6.5, "As": 5.7, "O": 10.9}}, "ground_state": {"method": "r²SCAN+U", "program": "our DFT code", "energy_above_hull_meV_per_atom": 84, "magnetic_order": "ferrimagnetic"}, "notes_on_the_results": {"notes": ["The remaining notes are on the crystal's structure and ground state.", "The Mn ions lie on a symmetry axis and, by a rough count from the net moment, may have their d level partly filled. Uniform strains that split it led to no clearly lower state, but no run started from a Jahn–Teller distortion that alternates from ion to ion. So r²SCAN+U could have missed a gap that needs such a distortion, or an order of the orbitals or charges.", "The crystal comes out as a metal with its U, which suits insulators: a U favours moments, and an order of charges or orbitals that would open a gap can be missed."]}, "run_times": {"this_property": ["Our DFT code, r²SCAN+U single point with Bader charges (18 atoms, 600 k-points, spin-polarised): 38 s on 16 vCPUs (AMD EPYC)."]}}